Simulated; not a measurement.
{"formula": "NaFeF4", "space_group": "P2_1/c", "property": "altermagnetism and spin splitting", "method": {"name": "r²SCAN+U (U = 2.5 eV on Fe)", "program": "dft", "known_error": "Its classing of a given order agreed with a second analysis for all 137 antiferromagnets in our tests, and r²SCAN overstated the largest splitting by 40% in the one metal that we set against photoemission (Yang et al., arXiv:2405.12575)."}, "notes": ["These values belong to the calculated collinear order, which may well not be the real one, and another order would have others.", "In the calculated order, spins are opposed in all of the Fe–Fe pairs at 3.76 Å and in none at 5.10 Å. The real crystal's pattern can be another.", "A mean splitting is over a k-mesh with points where symmetry allows no splitting, which in our tests made it typically 5% too low, and can hide most of a small one.", "The remaining notes are on the crystal's structure and ground state.", "In our tests on five chlorides and bromides, the gap in r²SCAN with a U was up to 1.5 eV too narrow. We have tested no fluoride, whose gap may be several eV too narrow.", "r²SCAN+U can choose the wrong magnetic order, or give one to a crystal that really has none."], "caution": "Some of these results are doubtful; see the notes after them.", "structure": {"cell": {"a": 7.851, "b": 5.309, "c": 7.512, "beta": 101.17}, "sites": [["Na", "4e", 0.1368, 0.2181, 0.3887], ["Fe", "4e", 0.3276, 0.7411, 0.1993], ["F", "4e", 0.1263, 0.538, 0.1857], ["F", "4e", 0.1872, 0.0217, 0.124], ["F", "4e", 0.3323, 0.6408, 0.9494], ["F", "4e", 0.4595, 0.0625, 0.7949]], "relaxed_in": "r²SCAN+U (U = 2.5 eV on Fe)", "starting_structure": "a measured one from the Crystallography Open Database"}, "values": {"is_altermagnet": true, "largest_spin_moment_within_a_sphere_μB": 4.02, "wave_type": "d", "mean_splitting_in_the_top_1_eV_of_filled_states_eV": 0.011, "mean_splitting_in_the_bottom_1_eV_of_empty_states_eV": 0.002, "largest_splitting_in_those_filled_states_eV": 0.085, "is_clearly_below_other_sorts_of_order": false, "best_other_order_less_best_altermagnet_meV_per_magnetic_atom": 0.0}, "ground_state": {"method": "r²SCAN+U", "program": "dft", "energy_above_hull_meV_per_atom": 0, "magnetic_order": "antiferromagnetic"}, "notes_on_the_results": {"notes": ["It is an altermagnet, of d-wave type. No translation or inversion takes one spin's atoms to the other's, but a twofold screw rotation does. So the two spins' bands are split, with a sign that changes across two surfaces through Γ. Of the orders that were searched, the best that isn't an altermagnet lies within 0.5 meV per Fe of it, which is too close to rank. That compares the best order of each sort on the structure and k-points of the search's rougher runs, and so leaves out what each gains by relaxing. The two oppose about the same shares of the near pairs of spins, so a list of orders by those shares may show them as one. An order that alternates from cell to cell is no altermagnet. For each of the 7 distinct ways to double the cell, the one that is most like this order was also run, with no atom moved from this order's own relaxed structure. The lowest of those, which alternates across the (100) planes, lies within 0.5 meV per Fe of it, which is too close to rank. The energy that is given for the best other order counts the lowest of the doubled cells too.", "The splittings leave out spin–orbit coupling, and are between each band and the same band of the other spin at its k-point. The largest splitting found in the top 1 eV of the filled states is 0.085 eV, between −0.82 and −0.73 eV from the valence top, at a point near k = (0.24, 0.25, −0.43). Bands are paired in order of energy, which understates a splitting where they cross. Here k is in the reciprocal axes of the conventional cell."]}, "run_times": {"this_property": ["r²SCAN+U single point, 8 runs (spin-polarised): from 15 s (24 atoms, 64 k-points) to 29 s (48 atoms, 32 k-points) on 16 vCPUs (AMD EPYC), summing to 3.0 min."]}}